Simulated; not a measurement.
{"formula": "Tl2MnAuBr6", "space_group": "P1", "property": "refractive index and optical absorption", "method": {"name": "r²SCAN+U+rVV10 by independent particles, moved to HSE06's gap, without excitons, local fields, phonons or spin–orbit coupling", "program": "dft", "known_error": "We have no test on magnets, and in our tests on 54 other crystals with direct gaps over 1.2 eV, it missed the refractive index measured below the gap by 3% on average."}, "notes": ["HSE06 can hold up moments and open a false gap in a compound that is really a metal, as many with one d electron or a mixed valence are.", "The onsets share the error of HSE06's gap. In our tests on 44 magnetic insulators of 3d metals, HSE06 missed the measured gap, mostly an edge of absorption, by 0.7 eV on average, and was usually too wide.", "Coordinates of k are in the reciprocal axes of the conventional cell.", "The remaining notes are on the crystal's structure and ground state.", "In our tests on five chlorides and bromides, the gap in r²SCAN with a U was up to 1.5 eV too narrow.", "r²SCAN+U+rVV10 can choose the wrong magnetic order, or give one to a crystal that really has none."], "caution": "Some of these results are doubtful; see the notes after them.", "structure": {"cell": {"a": 7.141, "b": 7.115, "c": 7.656, "alpha": 65.68, "beta": 60.91, "gamma": 92.13}, "sites": [["Tl", "1a", 0, 0, 0], ["Tl", "1a", 0.4821, 0.5085, -0.0942], ["Mn", "1a", 0.251, 0.7635, 0.446], ["Au", "1a", 0.9713, 0.2742, 0.2382], ["Br", "1a", 0.3992, 0.451, 0.5177], ["Br", "1a", 0.5033, 0.9442, 0.5024], ["Br", "1a", 0.4835, 1.005, 0.0039], ["Br", "1a", 0.9145, 0.5415, -0.0387], ["Br", "1a", 1.0101, 1.0176, 0.5377], ["Br", "1a", 0.9499, 0.5748, 0.4475]], "relaxed_in": "r²SCAN+U+rVV10 (U = 1.7 eV on Mn)", "starting_structure": "a calculated one from the Alexandria database"}, "values": {"refractive_index_at_long_wavelengths": 2.85, "electronic_permittivity": 8.11, "refractive_index_at_589_nm": 1.98, "refractive_index_at_589_nm_by_polarisation": {"at 30° from a": 1.71, "at 36° from b": 2.02, "at 49° from c": 2.2}, "birefringence_at_long_wavelengths": 0.737, "birefringence_at_589_nm": 0.491, "abbe_number": null, "onset_of_direct_absorption_at_1_per_μm_eV": 0.78, "onset_above_band_gap_eV": 0.19, "onset_of_direct_absorption_at_10_per_μm_eV": 0.96, "direct_absorption_at_589_nm_per_μm": 7.1, "efficiency_of_an_ideal_solar_cell_0.5_μm_thick_by_direct_absorption_percent": 16.1}, "ground_state": {"method": "r²SCAN+U+rVV10", "program": "dft", "energy_above_hull_meV_per_atom": 92, "magnetic_order": "ferromagnetic"}, "notes_on_the_results": {"notes": ["Every transition is moved up by 0.45 eV, which makes the least direct gap 0.78 eV, as in HSE06. The band gap in HSE06 is 0.59 eV, and without phonons nothing is absorbed between the two.", "The transition across r²SCAN+U+rVV10's least direct gap, at a point near k = (0.51, 0.44, 0.38), is weak: its Kane energy 2|p|²/m is 0.10 eV, as a mean over polarisations. The first transition at that point whose mean Kane energy is 1 eV or more lies 2.54 eV higher.", "The polarisations' onsets lie close together: their spread, from where one reaches 1 per μm to where all do, is 0.02 eV.", "Up to 8 eV, the mean ε₂, smoothed by 0.1 eV, has peaks of 8.0 at 1.1 eV and 7.2 at 5.8 eV.", "Light of 589 nm lies above the direct gap, so the index there is the real part of a complex one, which we haven't tested and which can change fast with the wavelength. The mean index rises by 0.3096 from 656 to 486 nm, for an Abbe number of 3.2, which doesn't count, since the crystal absorbs at or near those wavelengths.", "Sunlight (AM1.5G) offers 62.9 mA/cm² above the band gap of 0.59 eV, of which a film 500 nm thick on a mirror, with no reflection at its front, absorbs 55.3 by direct transitions. With only the radiative loss of a perfect absorber with that gap, a film's efficiency would be 16.1%. That is as uncertain as the absorption near the edge.", "The shift exceeds the gap that it corrects, so the strength of the absorption near the edge is uncertain. Where that absorption is strong, the index is uncertain too, even at long wavelengths. In a magnet one shift for all transitions is crude, and those within an ion's own shell, which colour many such crystals, are missing. If p, d or f levels of Tl and Au form a band edge, spin–orbit coupling mixes them, which can brighten a weak or forbidden transition, though not one that parity forbids.", "The remaining notes are on the crystal's structure and ground state.", "The crystal's relaxation moved far from the starting structure."]}, "run_times": {"this_property": ["HSE06 single point with band energies, 3 runs (10 atoms, 3×3×3 k-mesh, spin-polarised): from 27 s (bands at 7 k-points) to 54 s (bands at 10 k-points) on 16 vCPUs, summing to 1.9 min.", "PBEsol+U single point, 2 runs (10 atoms, 12 k-points, spin-polarised): 11 to 14 s each on 4 vCPUs (Intel Xeon).", "PBEsol+U search for the lowest filling of the orbitals (10 atoms, 12 k-points, spin-polarised, light settings): 15 s on 4 vCPUs (Intel Xeon).", "r²SCAN+U+rVV10 single point with independent-particle optics (10 atoms, 192 k-points, 48-point k-mesh for the optics, 111 bands, k·p interpolation between the k-points, spin-polarised): 3.1 min on 16 vCPUs (Intel Xeon).", "r²SCAN+U+rVV10 single point with independent-particle optics (10 atoms, 192 k-points, 1 k-point for the optics, 19 empty bands, spin-polarised): 58 s on 16 vCPUs (AMD EPYC).", "Together these used 97 vCPU-minutes."]}}